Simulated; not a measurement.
{"formula": "MgO", "space_group": "P6_3/mmc", "property": "spin–orbit splittings at the band edges", "method": {"name": "r²SCAN with spin–orbit coupling", "program": "dft", "known_error": "In our tests on 11 semiconductors with no atom heavier than tellurium, r²SCAN's split-off energies were typically 5% under the measured ones (in Carrier and Wei, arXiv:cond-mat/0403409), while its gaps are usually too narrow, and its spin splittings have had only one test against measurement (Sakano et al., arXiv:1205.3005)."}, "notes": ["The bands, and so the gap, were made self-consistent with spin–orbit coupling, with no atom moved.", "The crystal has an inversion, which with time reversal keeps every level twofold, so no band's spins are split.", "Coordinates of k are in the reciprocal axes of the conventional cell.", "The remaining notes are on the crystal's structure and ground state.", "The gap in r²SCAN is typically 20 to 30% too narrow, by our tests."], "structure": {"cell": {"a": 2.965, "c": 29.46}, "sites": [["Mg", "2a", 0, 0, 0], ["Mg", "2b", 0, 0, 0.25], ["Mg", "4f", "1/3", "2/3", 0.0825], ["Mg", "4f", "1/3", "2/3", 0.6649], ["O", "4e", 0, 0, 0.1237], ["O", "4f", "1/3", "2/3", 0.2061], ["O", "4f", "1/3", "2/3", 0.5412]], "relaxed_in": "r²SCAN", "starting_structure": "a calculated one from the Alexandria database"}, "values": {"r²SCAN_gap_without_the_coupling_eV": 5.17, "r²SCAN_gap_with_the_coupling_eV": 5.16, "valence_top_at": "near k = (0.03, 0.03, 0)", "conduction_bottom_at": "Γ", "valence_spin_splitting_meV": 0, "valence_spin_splitting_coefficient_α_eV_Å": 0, "conduction_spin_splitting_meV": 0, "conduction_spin_splitting_coefficient_α_eV_Å": 0}, "measured": ["Measured on MgO (Fm-3m): band gap 7.6 eV.", "Measured on MgO (Fm-3m): band gap 7.77 eV.", "Measured on MgO (rock-salt, Fm-3m): band gap 8.0 eV (approximate value)."], "ground_state": {"method": "r²SCAN", "program": "dft", "energy_above_hull_meV_per_atom": 44, "magnetic_order": "none"}, "notes_on_the_results": {"notes": ["Without the coupling, neither edge is a threefold level that lies clear of the other bands, so no split-off energy is given.", "The remaining notes are on the crystal's structure and ground state.", "The crystal lies 44 meV per atom above another structure of this formula, a measured one (COD 9006768) in space group Fm-3m."]}, "run_times": {"this_property": ["r²SCAN+SOC single point with band energies (24 atoms, 64 k-points, with a search for the band edges over many further k-points): 12 s on 16 vCPUs (AMD EPYC)."]}}